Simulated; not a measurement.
{"formula": "ZnWO4", "space_group": "P2/c", "property": "each d shell's own U and V, and the gap and moments with them", "method": {"name": "linear response for U and V, starting from the crystal as relaxed in r²SCAN", "program": "dft", "settings": {"element": "W"}, "run_in": "PBEsol+U+V", "as_run": ["The DFT code calculated U and V by linear response in PBEsol, without spin and with no atom moved, and repeated that until they were self-consistent."], "by_quantity": ["band gap: PBEsol with its own U and V"], "in_general": "U, the repulsion within a d shell, and V, that with the ligands' p shells, come from their occupations' response to shifted levels, self-consistently in PBEsol, on the ground state's structure and magnetic order. A U belongs to its functional and orbitals, here the 2+ ions'. Gaps missed measured ones by 0.7 eV on average. A 3d oxide's valence top can be falsely O p, as in LiCoO₂. The DFT code calculates the states, their responses and each U and V. Our own scripts take means, gaps and orbitals' shares from its outputs, and the middle of any V that it gives only as a range.", "caveats": ["U and V are calculated, but the orbitals on which they act were chosen here partly for giving gaps nearer to some measured ones, perhaps including this crystal's."]}, "notes": ["The DFT code calculated U and V by linear response in PBEsol, without spin and with no atom moved, and repeated that until they were self-consistent."], "values": {"mean_U_by_linear_response_in_eV": 3.78, "mean_V_to_the_ligands_by_linear_response_in_eV": 0.89, "band_gap_by_PBEsol+U+V_in_eV": 3.37, "largest_moment_of_an_atom_by_PBEsol+U+V_in_μB": 0, "d_share_of_the_valence-band_top_by_PBEsol+U+V_in_%": 1}, "structure": {"cell": {"a": 4.675, "b": 5.725, "c": 4.912, "beta": 90.57}, "sites": [["Zn", "2e", 0, 0.1797, 0.25], ["W", "2f", 0.5, 0.683, 0.25], ["O", "4g", 0.2438, 0.124, 0.5969], ["O", "4g", 0.2832, 0.394, 0.0635]], "relaxed_in": "r²SCAN", "starting_structure": "a measured one from the Crystallography Open Database"}, "notes_on_the_results": {"notes": ["U: W 3.78 eV. V: W–O 1.02 eV at 1.79 Å and 0.72 eV at 2.14 Å, with 0.94 eV at lengths between.", "Raising the d levels of one W atom drives electrons out of its shell at 0.429 per eV with the potential held, and at 0.169 once the other electrons have responded. U is roughly the difference of those two rates' reciprocals.", "Occupations of the natural d orbitals, out of 1: W, 3.54 electrons, 0.39 × 2, 0.33 × 3 of each spin.", "Band gap: U and V give 3.37 eV, the same U alone gives 3.06 eV, and plain PBEsol gives 2.88 eV.", "Within 0.3 eV of the k-mesh's band edges, the valence band is 87% O p, and the conduction band 68% W d, 13% O p and 18% other orbitals. Here d is counted on the 2+ ions' orbitals, and the other orbitals are all the rest, such as s bands and the other cations' empty shells."]}, "run_times": {"this_calculation": ["PBEsol+U+V self-consistent Hubbard parameters by DFPT with ground states and bands (12 atoms, 16 k-points, 16-point q-mesh): 3.6 min on 16 vCPUs (Intel Xeon)."]}}